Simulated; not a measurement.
{"formula": "CoNbO4", "space_group": "C2/m", "property": "lattice thermal conductivity", "of": {"temperature_K": 300}, "method": {"name": "the phonons' Boltzmann equation with three-phonon, four-phonon and isotope scattering, and wave-like tunnelling between branches, on forces from r²SCAN+U", "program": "The DFT code, phono3py 4.13 and FourPhonon 1.3, with our own scripts for the force constants", "known_error": "In our test of r²SCAN near 300 K on 44 crystals that are bonded in three dimensions, it lay typically 13% above single crystals' measured values and 50% above polycrystals', and one in ten was off by a factor of 2."}, "notes": ["The crystal is taken as perfectly ordered, and any mixing of its elements on one kind of site, as in a solid solution, would usually lower the conductivity, and greatly if their masses differ widely.", "The conductivity is a mean over directions, for the perfect lattice as it is at 0 K, whether or not that survives to this temperature.", "The force constants were fitted to the forces in 118 randomly displaced supercells, with Born charges found by perturbation theory with r²SCAN+U.", "The strongest bonds set the cubic forces' share, which says little of a loosely held atom.", "The carriers' medians are weighted by the heat that each mode carries, and that of the free path needn't be the product of the other two. These medians follow whichever modes still carry the heat, so more scattering can raise them.", "Branches are counted from the lowest at each wavevector.", "The phonons' mesh has 910 wavevectors, and a listed mode's share of the heat is that of all its equivalent wavevectors together. The modes nearest Γ also stand for the longer waves that the mesh misses, so their shares, and those of the lowest frequencies, depend on the mesh.", "Tunnelling between branches is in the conductivity, and is left out of the shares of the heat and of the medians.", "The grains' walls are taken to scatter every phonon. The values by axis within one grain have the bulk crystal's tunnelling.", "Wavevectors q are in the reciprocal axes of the conventional cell.", "The remaining notes are on the crystal's structure and ground state.", "In a compound of low-spin Fe, Co or Ni without moments, the gap in r²SCAN+U can be too wide as well as too narrow."], "structure": {"cell": {"a": 12.075, "b": 3.803, "c": 6.456, "beta": 107.86}, "sites": [["Co", "4i", 0.2052, 0, 0.3283], ["Nb", "4i", 0.1049, 0, 0.7365], ["O", "4i", 0.0569, 0, 0.3625], ["O", "4i", 0.1438, 0, 0.026], ["O", "4i", 0.2639, 0, 0.6395], ["O", "4i", 0.3587, 0, 0.3025]], "relaxed_in": "r²SCAN+U (U = 2.3 eV on Co)", "starting_structure": "a measured one from the Crystallography Open Database"}, "values": {"conductivity_W_per_m_K": 27, "conductivity_by_axis_W_per_m_K": {"a": 24, "b": 33, "c": 24}, "isotopically_pure_conductivity_W_per_m_K": 27, "conductivity_in_100_nm_grains_W_per_m_K": 14, "conductivity_by_axis_within_one_100_nm_grain_W_per_m_K": {"a": 11, "b": 18, "c": 12}, "frequency_below_which_heat_is_carried_in_100_nm_grains_cm-1": {"50%": 125, "90%": 325}, "percent_of_heat_by_the_lowest_three_branches_in_100_nm_grains": 62, "lattice_thermal_diffusivity_mm2_per_s": 11, "isochoric_heat_capacity_MJ_per_m3_K": 2.48, "heat_carriers": {"median_free_path_nm": 100, "median_speed_km_per_s": 3.8, "median_lifetime_ps": 21, "percent_of_heat_capacity_that_carries_half_the_heat": 1.2}, "frequency_below_which_heat_is_carried_cm-1": {"50%": 85, "90%": 239}, "percent_of_heat_by_frequency_cm-1": {"0 to 50": 23, "50 to 100": 38, "100 to 150": 19, "150 to 200": 7, "200 to 250": 4, "250 to 300": 3, "300 to 350": 3, "over 350": 4}, "percent_of_heat_by_branch": {"1": 35, "2": 26, "3": 17, "4": 5, "5": 2, "6": 1, "7 to 36": 13}, "modes_that_carry_the_most_heat": [{"branch": 2, "at": "q = (0, 1/13, 0)", "equivalent_wavevectors": 2, "frequency_cm-1": 25, "speed_km_per_s": 3.8, "lifetime_ps": 380, "percent_of_heat": 2.5}, {"branch": 1, "at": "q = (1/5, 0, 0)", "equivalent_wavevectors": 2, "frequency_cm-1": 18, "speed_km_per_s": 3.1, "lifetime_ps": 590, "percent_of_heat": 2.0}, {"branch": 1, "at": "q = (0, 1/13, 0)", "equivalent_wavevectors": 2, "frequency_cm-1": 20, "speed_km_per_s": 3.0, "lifetime_ps": 470, "percent_of_heat": 2.0}, {"branch": 1, "at": "q = (1/5, 0, −1/7)", "equivalent_wavevectors": 2, "frequency_cm-1": 29, "speed_km_per_s": 3.5, "lifetime_ps": 330, "percent_of_heat": 1.9}, {"branch": 1, "at": "q = (1/5, 1/13, 0)", "equivalent_wavevectors": 4, "frequency_cm-1": 34, "speed_km_per_s": 4.6, "lifetime_ps": 120, "percent_of_heat": 1.9}, {"branch": 2, "at": "q = (0, 0, 1/7)", "equivalent_wavevectors": 2, "frequency_cm-1": 27, "speed_km_per_s": 3.4, "lifetime_ps": 320, "percent_of_heat": 1.8}, {"branch": 3, "at": "q = (1/5, 0, 0)", "equivalent_wavevectors": 2, "frequency_cm-1": 45, "speed_km_per_s": 7.7, "lifetime_ps": 79, "percent_of_heat": 1.7}, {"branch": 3, "at": "q = (1/5, 1/13, −1/7)", "equivalent_wavevectors": 4, "frequency_cm-1": 78, "speed_km_per_s": 7.2, "lifetime_ps": 38, "percent_of_heat": 1.5}], "heat_capacity_weighted_anharmonic_linewidth_percent_of_frequency": 0.76, "cubic_forces_at_classical_thermal_displacements_percent_of_harmonic": 13, "four_phonon_percent_of_heat_carrying_phonons_scattering": 3, "tunnelling_percent_of_conductivity": 1}, "ground_state": {"method": "r²SCAN+U", "program": "dft", "energy_above_hull_meV_per_atom": 48, "magnetic_order": "none"}, "notes_on_the_results": {"notes": ["The conductivity would be 3% higher without four-phonon scattering, and 1% lower in the relaxation-time approximation.", "Our own correction for the longest sound waves, which phono3py's mesh samples poorly, gives 11% of the conductivity.", "By the fitted force constants, the lowest optical mode at Γ is 123 cm⁻¹, moving the atoms mostly along b, with 89% of its kinetic energy on Nb; and the lowest mode of the waves that double the cell, at q = (0, 0, 1/2), is 67 cm⁻¹, moving the atoms mostly along a, with 44% of its kinetic energy on Nb, 29% on Co and 27% on O.", "A separate calculation of its harmonic spectrum, by frozen waves, found no imaginary mode at its own wavevectors."]}, "run_times": {"this_property": ["Drawing of randomly displaced supercells: 2 s on 4 vCPUs (Intel Xeon).", "r²SCAN+U single point, 90 runs: from 12 s (36 atoms, 2×2×2 k-mesh) to 32 s (48 atoms, 8 k-points) on 4 vCPUs (AMD EPYC), summing to 32 min.", "r²SCAN+U single point, 32 runs (60 atoms): from 9 s to 19 s (both of those: 2×2×2 k-mesh) on 16 vCPUs (AMD EPYC), summing to 7.3 min.", "r²SCAN+U DFPT permittivity and Born charges with their ground state (12 atoms, 120 k-points, 480-point k-mesh for the field's response in a reduced basis, 1,024-point k-mesh for the sum of the electric susceptibility): 4.4 min on 16 vCPUs (AMD EPYC).", "phono3py and FourPhonon, phonon Boltzmann transport with three-phonon scattering and randomly sampled four-phonon processes, after a fit of force constants to given forces (12 atoms, 910 three-phonon q-points): 6.2 min on 16 vCPUs (Intel Xeon).", "Together these used 6.9 vCPU-hours."]}}